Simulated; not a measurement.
{"formula": "Zr2Co2Zn", "space_group": "P4/mbm", "property": "altermagnetism and spin splitting", "method": {"name": "r²SCAN", "program": "dft", "known_error": "Its classing of a given order agreed with a second analysis for all 137 antiferromagnets in our tests, so it is as sure as the calculated order and structure."}, "notes": ["The remaining notes are on the crystal's structure and ground state.", "r²SCAN puts the magnetic metals Cr, Fe and Co too low in energy beside many of their compounds, so one that has been made can seem unstable, most of all where that element is among its competing phases.", "r²SCAN can give a metal moments that are too large, or that the real one lacks, and can choose the wrong order."], "caution": "Some of these results are doubtful; see the notes after them.", "structure": {"cell": {"a": 6.969, "c": 3.332}, "sites": [["Zr", "4g", 0.18, 0.68, 0], ["Co", "4h", 0.3813, 0.8813, 0.5], ["Zn", "2b", 0, 0, 0.5]], "relaxed_in": "r²SCAN", "starting_structure": "a calculated one from the Open Quantum Materials Database"}, "values": {"is_altermagnet": false, "largest_spin_moment_within_a_sphere_μB": 1.18, "best_other_order_less_best_altermagnet_meV_per_magnetic_atom": -1.2}, "ground_state": {"method": "r²SCAN", "program": "dft", "energy_above_hull_meV_per_atom": 84, "magnetic_order": "antiferromagnetic"}, "notes_on_the_results": {"notes": ["In the calculated order, spins are parallel out to 3.33 Å, and opposed in half of the Co–Co pairs at 3.94 Å and in none at 4.07 Å. The real crystal's pattern can be another.", "It isn't an altermagnet, since a translation takes one spin's atoms to the other's, which makes the two spins' bands the same at every k-point. Of the orders that were searched, the best altermagnet lies within 4 meV per Co of it, which is too close to rank. That compares the best order of each sort on the structure and k-points of the search's rougher runs, and so leaves out what each gains by relaxing.", "The remaining notes are on the crystal's structure and ground state.", "Another structure of this formula, one from OQMD in space group Immm, lies 44 meV per atom below the crystal.", "In its magnetic order, a distortion strains the crystal by up to 0.4%, which is averaged out in the structure that is given."]}}